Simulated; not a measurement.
{"formula": "Na4Ga3Ge3O12Cl", "space_group": "P-43n", "property": "shifts of the vibrations at Γ with pressure", "method": {"name": "harmonic modes at Γ, from force constants by perturbation theory in r²SCAN, in cells with 2% less and more volume, with the shape and atoms relaxed", "program": "The DFT code, with our own scripts for the modes and their slopes", "known_error": "In our tests on 14 insulators without moments, half of 62 measured slopes, all under 10 cm⁻¹ per GPa, were met within 0.4, and nine in ten within 1.1."}, "notes": ["A Grüneisen parameter is −d ln ν/d ln V, and a slope is that times the frequency over the bulk modulus, both at zero pressure and 0 K.", "In our tests, two codes' Grüneisen parameters differed by up to 0.15 for lines above 170 cm⁻¹, and mostly by up to 0.4 for those from 90 to 150, and none under 90 was compared. For a line near 90 cm⁻¹ that pressure softens fast, they were −5.9 and −4.4.", "Polar modes are taken at their transverse frequencies.", "The remaining notes are on the crystal's structure and ground state.", "The gap in r²SCAN is typically 20 to 30% too narrow, by our tests."], "structure": {"cell": {"a": 9.115}, "sites": [["Na", "8e", 0.1694, 0.1694, 0.1694], ["Ga", "6c", 0.25, 0.5, 0], ["Ge", "6d", 0.25, 0, 0.5], ["O", "24i", 0.0826, 0.3618, 0.6454], ["Cl", "2a", 0, 0, 0]], "relaxed_in": "r²SCAN", "starting_structure": "a calculated one from the Materials Cloud three-dimensional crystals database, as copied in the data set Massive Atomic Diversity"}, "values": {"highest_mode_slope_cm-1_per_GPa": 4.4, "highest_mode_gruneisen_parameter": 0.29, "least_gruneisen_parameter_of_modes_from_50_cm-1": -1.5, "modes": [{"frequency_cm-1": 76, "symmetry": "T1", "allowed_in": "neither Raman nor infrared", "gruneisen_parameter": -1.2, "slope_cm-1_per_GPa": -1.6, "kinetic_energy_and_motion": "Na 27%, Cl 25%, O 20%"}, {"frequency_cm-1": 78, "symmetry": "T2", "allowed_in": "Raman and infrared", "gruneisen_parameter": -1.5, "slope_cm-1_per_GPa": -2.1, "kinetic_energy_and_motion": "O 35%, Ga 35%, Ge 24%"}, {"frequency_cm-1": 78, "symmetry": "T1", "allowed_in": "neither Raman nor infrared", "gruneisen_parameter": -1.4, "slope_cm-1_per_GPa": -2.0, "kinetic_energy_and_motion": "Na 26%, O 24%, Cl 19%"}, {"frequency_cm-1": 97, "symmetry": "T2", "allowed_in": "Raman and infrared", "gruneisen_parameter": -0.1, "slope_cm-1_per_GPa": -0.2, "kinetic_energy_and_motion": "O 36%, Cl 31%, Na 20%"}, {"frequency_cm-1": 104, "symmetry": "T1", "allowed_in": "neither Raman nor infrared", "gruneisen_parameter": -0.7, "slope_cm-1_per_GPa": -1.2, "kinetic_energy_and_motion": "O 47%, Na 18%"}, {"frequency_cm-1": 105, "symmetry": "T2", "allowed_in": "Raman and infrared", "gruneisen_parameter": -0.3, "slope_cm-1_per_GPa": -0.6, "kinetic_energy_and_motion": "O 31%, Cl 31%, Na 18%"}, {"frequency_cm-1": 110, "symmetry": "E", "allowed_in": "Raman", "gruneisen_parameter": -1.1, "slope_cm-1_per_GPa": -2.1, "kinetic_energy_and_motion": "O 33%, Ga 29%, Ge 21%"}, {"frequency_cm-1": 110, "symmetry": "A2", "allowed_in": "neither Raman nor infrared", "gruneisen_parameter": -1.0, "slope_cm-1_per_GPa": -2.0, "kinetic_energy_and_motion": "Ga 46%, Ge 42%"}, {"frequency_cm-1": 120, "symmetry": "T2", "allowed_in": "Raman and infrared", "gruneisen_parameter": -0.4, "slope_cm-1_per_GPa": -0.9, "kinetic_energy_and_motion": "Ge 32%, Ga 30%, Na 19%"}, {"frequency_cm-1": 149, "symmetry": "T1", "allowed_in": "neither Raman nor infrared", "gruneisen_parameter": -0.3, "slope_cm-1_per_GPa": -0.9, "kinetic_energy_and_motion": "O 37%, Ge 28%, Na 21%"}, {"frequency_cm-1": 160, "symmetry": "T1", "allowed_in": "neither Raman nor infrared", "gruneisen_parameter": 1.3, "slope_cm-1_per_GPa": 3.8, "kinetic_energy_and_motion": "O 26%, Ga 24%, Cl 24%"}, {"frequency_cm-1": 175, "symmetry": "T1", "allowed_in": "neither Raman nor infrared", "gruneisen_parameter": 1.14, "slope_cm-1_per_GPa": 3.5, "kinetic_energy_and_motion": "Na 54%, O 41%"}, {"frequency_cm-1": 178, "symmetry": "E", "allowed_in": "Raman", "gruneisen_parameter": 1.33, "slope_cm-1_per_GPa": 4.2, "kinetic_energy_and_motion": "Na 86%"}, {"frequency_cm-1": 181, "symmetry": "T2", "allowed_in": "Raman and infrared", "gruneisen_parameter": 1.08, "slope_cm-1_per_GPa": 3.5, "kinetic_energy_and_motion": "Na 56%, O 24%"}, {"frequency_cm-1": 187, "symmetry": "T2", "allowed_in": "Raman and infrared", "gruneisen_parameter": 1.88, "slope_cm-1_per_GPa": 6.2, "kinetic_energy_and_motion": "Na 53%, Ga 19%, O 18%"}, {"frequency_cm-1": 189, "symmetry": "A1", "allowed_in": "Raman", "gruneisen_parameter": 2.65, "slope_cm-1_per_GPa": 8.9, "kinetic_energy_and_motion": "Na 69%, O 31%"}, {"frequency_cm-1": 195, "symmetry": "T1", "allowed_in": "neither Raman nor infrared", "gruneisen_parameter": 1.51, "slope_cm-1_per_GPa": 5.2, "kinetic_energy_and_motion": "Na 35%, O 35%, Ga 18%"}, {"frequency_cm-1": 201, "symmetry": "T1", "allowed_in": "neither Raman nor infrared", "gruneisen_parameter": 0.52, "slope_cm-1_per_GPa": 1.9, "kinetic_energy_and_motion": "O 67%"}, {"frequency_cm-1": 204, "symmetry": "A2", "allowed_in": "neither Raman nor infrared", "gruneisen_parameter": 2.14, "slope_cm-1_per_GPa": 7.7, "kinetic_energy_and_motion": "Na 73%, O 19%"}, {"frequency_cm-1": 209, "symmetry": "T2", "allowed_in": "Raman and infrared", "gruneisen_parameter": 3.03, "slope_cm-1_per_GPa": 11.3, "kinetic_energy_and_motion": "Na 57%, Cl 21%, O 19%"}, {"frequency_cm-1": 213, "symmetry": "E", "allowed_in": "Raman", "gruneisen_parameter": 1.16, "slope_cm-1_per_GPa": 4.4, "kinetic_energy_and_motion": "Na 53%, O 27%, Ge 19%"}, {"frequency_cm-1": 220, "symmetry": "E", "allowed_in": "Raman", "gruneisen_parameter": 1.0, "slope_cm-1_per_GPa": 3.9, "kinetic_energy_and_motion": "O 41%, Na 36%, Ga 17%"}, {"frequency_cm-1": 227, "symmetry": "T2", "allowed_in": "Raman and infrared", "gruneisen_parameter": 0.44, "slope_cm-1_per_GPa": 1.8, "kinetic_energy_and_motion": "O 51%, Na 22%, Ga 21%"}, {"frequency_cm-1": 243, "symmetry": "T1", "allowed_in": "neither Raman nor infrared", "gruneisen_parameter": 2.32, "slope_cm-1_per_GPa": 10.0, "kinetic_energy_and_motion": "Na 49%, O 30%"}, {"frequency_cm-1": 248, "symmetry": "T2", "allowed_in": "Raman and infrared", "gruneisen_parameter": -0.07, "slope_cm-1_per_GPa": -0.3, "kinetic_energy_and_motion": "O 69%, Ga 21%"}, {"frequency_cm-1": 249, "symmetry": "A1", "allowed_in": "Raman", "gruneisen_parameter": 0.89, "slope_cm-1_per_GPa": 3.9, "kinetic_energy_and_motion": "O 71%, Na 29%"}, {"frequency_cm-1": 267, "symmetry": "T1", "allowed_in": "neither Raman nor infrared", "gruneisen_parameter": 0.73, "slope_cm-1_per_GPa": 3.4, "kinetic_energy_and_motion": "O 33%, Na 29%, Ge 25%"}, {"frequency_cm-1": 275, "symmetry": "A2", "allowed_in": "neither Raman nor infrared", "gruneisen_parameter": 0.91, "slope_cm-1_per_GPa": 4.4, "kinetic_energy_and_motion": "O 40%, Na 26%, Ga 19%"}, {"frequency_cm-1": 282, "symmetry": "E", "allowed_in": "Raman", "gruneisen_parameter": 0.14, "slope_cm-1_per_GPa": 0.7, "kinetic_energy_and_motion": "O 70%, Ga 24%"}, {"frequency_cm-1": 283, "symmetry": "T2", "allowed_in": "Raman and infrared", "gruneisen_parameter": 0.77, "slope_cm-1_per_GPa": 3.9, "kinetic_energy_and_motion": "O 33%, Ga 31%, Ge 28%"}, {"frequency_cm-1": 296, "symmetry": "T2", "allowed_in": "Raman and infrared", "gruneisen_parameter": 0.71, "slope_cm-1_per_GPa": 3.7, "kinetic_energy_and_motion": "O 38%, Ge 30%, Ga 18%"}, {"frequency_cm-1": 301, "symmetry": "T1", "allowed_in": "neither Raman nor infrared", "gruneisen_parameter": 1.07, "slope_cm-1_per_GPa": 5.7, "kinetic_energy_and_motion": "O 40%, Na 22%, Ge 20%"}, {"frequency_cm-1": 302, "symmetry": "T2", "allowed_in": "Raman and infrared", "gruneisen_parameter": 0.54, "slope_cm-1_per_GPa": 2.9, "kinetic_energy_and_motion": "Ge 45%, Ga 23%, O 22%"}, {"frequency_cm-1": 356, "symmetry": "E", "allowed_in": "Raman", "gruneisen_parameter": 0.15, "slope_cm-1_per_GPa": 0.9, "kinetic_energy_and_motion": "O 57%, Ge 27%"}, {"frequency_cm-1": 380, "symmetry": "A2", "allowed_in": "neither Raman nor infrared", "gruneisen_parameter": 0.1, "slope_cm-1_per_GPa": 0.7, "kinetic_energy_and_motion": "O 60%, Ge 23%, Ga 16%"}, {"frequency_cm-1": 477, "symmetry": "A1", "allowed_in": "Raman", "gruneisen_parameter": 1.49, "slope_cm-1_per_GPa": 12.6, "kinetic_energy_and_motion": "O 98%"}, {"frequency_cm-1": 478, "symmetry": "E", "allowed_in": "Raman", "gruneisen_parameter": 1.5, "slope_cm-1_per_GPa": 12.7, "kinetic_energy_and_motion": "O 93%"}, {"frequency_cm-1": 479, "symmetry": "T1", "allowed_in": "neither Raman nor infrared", "gruneisen_parameter": 1.37, "slope_cm-1_per_GPa": 11.6, "kinetic_energy_and_motion": "O 79%, Ga 17%"}, {"frequency_cm-1": 511, "symmetry": "T1", "allowed_in": "neither Raman nor infrared", "gruneisen_parameter": 1.14, "slope_cm-1_per_GPa": 10.3, "kinetic_energy_and_motion": "O 78%, Ge 17%"}, {"frequency_cm-1": 516, "symmetry": "E", "allowed_in": "Raman", "gruneisen_parameter": 1.39, "slope_cm-1_per_GPa": 12.7, "kinetic_energy_and_motion": "O 89%"}, {"frequency_cm-1": 523, "symmetry": "T2", "allowed_in": "Raman and infrared", "gruneisen_parameter": 1.26, "slope_cm-1_per_GPa": 11.6, "kinetic_energy_and_motion": "O 76%, Ga 15%"}, {"frequency_cm-1": 538, "symmetry": "T2", "allowed_in": "Raman and infrared", "gruneisen_parameter": 1.08, "slope_cm-1_per_GPa": 10.3, "kinetic_energy_and_motion": "O 68%, Ge 17%"}, {"frequency_cm-1": 546, "symmetry": "A2", "allowed_in": "neither Raman nor infrared", "gruneisen_parameter": 1.3, "slope_cm-1_per_GPa": 12.6, "kinetic_energy_and_motion": "O 83%"}, {"frequency_cm-1": 560, "symmetry": "T2", "allowed_in": "Raman and infrared", "gruneisen_parameter": 1.04, "slope_cm-1_per_GPa": 10.3, "kinetic_energy_and_motion": "O 72%"}, {"frequency_cm-1": 563, "symmetry": "T1", "allowed_in": "neither Raman nor infrared", "gruneisen_parameter": 1.01, "slope_cm-1_per_GPa": 10.1, "kinetic_energy_and_motion": "O 71%, Ga 16%"}, {"frequency_cm-1": 757, "symmetry": "A2", "allowed_in": "neither Raman nor infrared", "gruneisen_parameter": 0.44, "slope_cm-1_per_GPa": 6.0, "kinetic_energy_and_motion": "O 87%; stretches Ge–O"}, {"frequency_cm-1": 775, "symmetry": "T2", "allowed_in": "Raman and infrared", "gruneisen_parameter": 0.44, "slope_cm-1_per_GPa": 6.0, "kinetic_energy_and_motion": "O 88%; stretches Ge–O"}, {"frequency_cm-1": 780, "symmetry": "T2", "allowed_in": "Raman and infrared", "gruneisen_parameter": 0.44, "slope_cm-1_per_GPa": 6.0, "kinetic_energy_and_motion": "O 88%; stretches Ge–O and Ga–O"}, {"frequency_cm-1": 793, "symmetry": "T1", "allowed_in": "neither Raman nor infrared", "gruneisen_parameter": 0.43, "slope_cm-1_per_GPa": 6.0, "kinetic_energy_and_motion": "O 88%; stretches Ge–O and Ga–O"}, {"frequency_cm-1": 794, "symmetry": "T2", "allowed_in": "Raman and infrared", "gruneisen_parameter": 0.43, "slope_cm-1_per_GPa": 6.1, "kinetic_energy_and_motion": "O 88%; stretches Ge–O and Ga–O"}, {"frequency_cm-1": 851, "symmetry": "E", "allowed_in": "Raman", "gruneisen_parameter": 0.31, "slope_cm-1_per_GPa": 4.7, "kinetic_energy_and_motion": "O 91%; stretches Ge–O and Ga–O"}, {"frequency_cm-1": 860, "symmetry": "A1", "allowed_in": "Raman", "gruneisen_parameter": 0.26, "slope_cm-1_per_GPa": 3.9, "kinetic_energy_and_motion": "O 100%; stretches Ge–O and Ga–O"}, {"frequency_cm-1": 861, "symmetry": "T1", "allowed_in": "neither Raman nor infrared", "gruneisen_parameter": 0.29, "slope_cm-1_per_GPa": 4.5, "kinetic_energy_and_motion": "O 95%; stretches Ge–O and Ga–O"}, {"frequency_cm-1": 865, "symmetry": "E", "allowed_in": "Raman", "gruneisen_parameter": 0.27, "slope_cm-1_per_GPa": 4.2, "kinetic_energy_and_motion": "O 94%; stretches Ge–O and Ga–O"}, {"frequency_cm-1": 877, "symmetry": "T1", "allowed_in": "neither Raman nor infrared", "gruneisen_parameter": 0.29, "slope_cm-1_per_GPa": 4.4, "kinetic_energy_and_motion": "O 89%; stretches Ge–O"}], "bulk_modulus_GPa": 56}, "ground_state": {"method": "r²SCAN", "program": "dft", "energy_above_hull_meV_per_atom": 0, "magnetic_order": "none"}, "notes_on_the_results": {"notes": ["A separate calculation of its harmonic spectrum, by frozen waves, found no imaginary mode at its own wavevectors."]}, "run_times": {"this_property": ["r²SCAN relaxation in a fixed cell, 3 runs (46 atoms, 54 k-points, 4 steps): 20 to 32 s each on 16 vCPUs (AMD EPYC), summing to 83 s.", "r²SCAN DFPT Γ-point phonons with their ground state, 3 runs (46 atoms, 3×3×3 k-mesh): 3.2 to 3.9 min each on 16 vCPUs (Intel Xeon), summing to 11 min.", "Together these used 3.3 vCPU-hours."]}}